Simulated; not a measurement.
{"formula": "Sr2AuAs2", "space_group": "C2/m", "property": "Mössbauer parameters", "of": {"nucleus": "197Au"}, "method": {"name": "r²SCAN+rVV10", "program": "dft", "known_error": "Those of linear gold(I) were 11 to 38% too small, and those of square-planar gold(III) up to 1.9 mm/s off, most of all where the measured one is near zero."}, "notes": ["Spin–orbit coupling is left out, which can move the gradients at and beside Au. In our tests it moved some heavy elements' by next to nothing, and Bi's in Bi₂Se₃ by over half.", "The line was fitted to shifts from −1.47 to +2.45 mm/s, so one outside that range may be further off."], "structure": {"cell": {"a": 11.545, "b": 4.409, "c": 11.114, "beta": 112.04}, "sites": [["Sr", "4i", 0.0832, 0, 0.4033], ["Sr", "4i", 0.3036, 0, 0.85], ["Au", "4i", 0.4256, 0, 0.1843], ["As", "4i", 0.0562, 0, 0.9237], ["As", "4i", 0.3349, 0, 0.3631]], "relaxed_in": "r²SCAN+rVV10", "starting_structure": "a calculated one from the Alexandria database"}, "values": {"sites": {"Au": {"isomer_shift_mm_per_s": null, "quadrupole_splitting_mm_per_s": 4.77, "Vzz_1e21_V_per_m2": 44.5, "asymmetry": 0.25, "Vzz_axis": "at 84° to its shortest bond (to As)"}}}, "ground_state": {"method": "r²SCAN+rVV10", "program": "dft", "energy_above_hull_meV_per_atom": 80, "magnetic_order": "none"}, "notes_on_the_results": {"notes": ["The parameters are for atoms at rest. Velocities are for the γ ray of 77.3 keV. The splitting has the sign of eQVzz, for the ground level's tabulated quadrupole moment Q of +547 mb (Stone, IAEA, INDC(NDS)-0833, 2021).", "At Au the isomer shift comes out as +3.20 mm/s.", "By Löwdin's projections in the DFT code, Au's d orbitals hold 9.63 electrons, and dxy + dx²−y² − (dxz + dyz)/2 − dz² is −0.04, with z along the axis of Vzz. These counts move charge from anions to cations, so they compare only between sites with like neighbours, and to about 0.03 electron. A positive imbalance makes Vzz more positive, but uneven p orbitals, which aren't counted, often outweigh it.", "The isomer shift is against a source in Pt, from the density at the nucleus by a straight line that is fitted to the measured shifts of 12 sites. It misses those by nearly a fifth of their range, so the shift isn't given as a value."]}, "run_times": {"this_property": ["r²SCAN+rVV10 single point with electric field gradients (10 atoms, 1,600 k-points): 68 s on 16 vCPUs (Intel Xeon).", "r²SCAN+rVV10 single point with electric field gradients on a coarser k-mesh as a check (10 atoms, 800 k-points): 78 s on 4 vCPUs (Intel Xeon).", "r²SCAN+rVV10 single point (10 atoms, 400 k-points): 21 s on 16 vCPUs (AMD EPYC).", "Together these used 29 vCPU-minutes."]}}